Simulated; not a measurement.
{"formula": "Sc2MgRh2", "space_group": "Immm", "property": "relaxed structure and formation energy", "method": {"name": "r²SCAN", "program": "dft", "known_error": "On alloys and other crystals with few anions or none in our tests, it missed measured formation enthalpies by 0.05 eV per atom and volumes by 1.5% on average. Its competing phases and elements may have used any of our builds. Put on one zero, their energies agreed within 0.13 meV per atom in nine of ten, but about one magnetic run in fifty ended in another state."}, "notes": ["A learned potential took the relaxation's first steps, and DFT finished it. No distortion of lower symmetry was looked for, except any that an order of spins or orbitals brings, so the crystal may be unstable against one.", "The hull is built from a list of measured and predicted phases of these elements, in the same method. Most of those were relaxed by a learned potential and then loosely by DFT, which in a few left the potential's cell as it was.", "In our tests the cohesive energies of 22 transition metals missed by 0.4 eV per atom on average, and a compound carries its elements' errors in proportion.", "The states at the Fermi level are averaged over about 0.1 eV.", "The formation energy is relative to hcp Sc (ferromagnetic in r²SCAN, unlike the real metal; the moments lower that metal by about 40 meV per Sc atom), hcp Mg and fcc Rh.", "Our list of phases has no other structure of this formula, so none was compared."], "values": {"formation_energy_eV_per_atom": -0.741, "energy_above_hull_meV_per_atom": 119, "cohesive_energy_eV_per_atom": 4.87, "band_gap_eV": 0.0, "states_at_fermi_level_per_eV_per_atom": 0.56, "unenhanced_sommerfeld_coefficient_mJ_per_K2_per_mol_of_atoms": 1.32, "density_g_per_cm3": 5.87, "volume_Å3_per_atom": 18.09, "magnetic_order": "none", "dimensions_of_bonding": 3, "is_polar": false, "nearest_neighbours_Å": {"Mg–Rh": 2.61, "Sc–Rh": 2.72}, "neighbours": {"Sc": "6 Rh (2 at 2.72 and 4 at 2.91 Å), 5 Sc (1 at 3.05 and 4 at 3.63 Å) and 4 Mg (2 at 3.06 and 2 at 3.25 Å)", "Mg": "4 Rh at 2.61 Å and 8 Sc (4 at 3.06 and 4 at 3.25 Å)", "Rh": "2 Mg at 2.61 Å, 2 Rh at 2.64 and 3.11 Å and 6 Sc (2 at 2.72 and 4 at 2.91 Å)"}, "lowest_mixture_of_other_formulas": [{"formula": "ScRh", "space_group": "Pm-3m", "share_of_atoms": 0.8, "formation_energy_eV_per_atom": -1.075, "structure_is_from": "the Materials Project"}, {"formula": "Mg", "share_of_atoms": 0.2}], "energy_above_that_mixture_meV_per_atom": 119}, "structure": {"cell": {"a": 4.19, "b": 5.748, "c": 7.512}, "sites": [["Sc", "4i", 0, 0, 0.297], ["Mg", "2b", 0, 0.5, 0.5], ["Rh", "4g", 0, 0.2707, 0]], "relaxed_in": "r²SCAN", "before_relaxation": {"source": "a calculated one from the Alexandria database", "space_group": "Immm", "cell": {"a": 4.227, "b": 5.78, "c": 7.523}, "sites": [["Sc", "4i", 0, 0, 0.2968], ["Mg", "2b", 0, 0.5, 0.5], ["Rh", "4g", 0, 0.2706, 0]]}}, "notes_on_the_results": {"notes": ["No lower state came from starting with parallel or opposed spins."]}, "run_times": {"relaxation_and_ground_state": ["The learned potential PET-MAD, first guess at the structure, which DFT may not use (5 atoms): 12 s on 4 vCPUs (AMD EPYC).", "r²SCAN single point, 9 runs: from 9 s (5 atoms, 96 k-points, spin-polarised) to 37 s (10 atoms, 180 k-points, spin-polarised, light settings) on 4 vCPUs (Intel Xeon), summing to 2.9 min.", "r²SCAN single point, 2 runs (10 atoms, 180 k-points, spin-polarised, light settings): 18 to 23 s each on 16 vCPUs (Intel Xeon).", "r²SCAN relaxation (5 atoms, 576 k-points, 5 steps): 21 s on 4 vCPUs (Intel Xeon).", "r²SCAN single point with band energies (5 atoms, 576 k-points, bands at 356 k-points): 26 s on 4 vCPUs (Intel Xeon).", "Together these used 27 vCPU-minutes."]}}